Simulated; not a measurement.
{"formula": "Ca3Pd2Pt7", "space_group": "R-3m", "property": "electric field gradients and quadrupole couplings", "method": {"name": "r²SCAN", "program": "our DFT code", "known_error": "These runs use's own PAW data, which differ from the ground state's."}, "notes": ["The gradients are for atoms at rest. Vzz is the tensor's principal value of largest size. A coupling is the size of eQVzz/h, for the isotope's tabulated quadrupole moment Q (Stone, IAEA, INDC(NDS)-0833, 2021). A site's number counts its element's sites in the structure's order.", "Spin–orbit coupling is left out, which can move the gradients at and beside Pt. In our tests it moved some heavy elements' by next to nothing, and Bi's in Bi₂Se₃ by over half."], "caution": "Some of these results are doubtful; see the notes after them.", "values": {"sites": {"Ca1": {"Vzz_1e21_V_per_m2": 2.62, "asymmetry": 0.0, "isotope": "43Ca", "quadrupole_coupling_size_MHz": 2.59, "highest_NQR_line_MHz": 0.554}, "Ca2": {"Vzz_1e21_V_per_m2": 0.39, "asymmetry": 0.0, "isotope": "43Ca", "quadrupole_coupling_size_MHz": 0.386, "highest_NQR_line_MHz": 0.083}, "Pd": {"Vzz_1e21_V_per_m2": -5.49, "asymmetry": 0.0, "isotope": "105Pd", "quadrupole_coupling_size_MHz": 87.6, "highest_NQR_line_MHz": 26.3}, "Pt1": {"Vzz_1e21_V_per_m2": -21.7, "asymmetry": 0.0, "Vzz_axis": "along c"}, "Pt2": {"Vzz_1e21_V_per_m2": -19.9, "asymmetry": 0.55, "Vzz_axis": "at 32° to its shortest bond (to Pt)"}}}, "structure": {"cell": {"a": 5.361, "c": 26.479}, "sites": [["Ca", "3a", 0, 0, 0], ["Ca", "6c", 0, 0, 0.1408], ["Pd", "6c", 0, 0, 0.3322], ["Pt", "3b", 0, 0, 0.5], ["Pt", "18h", 0.1651, 0.8349, 0.2484]], "relaxed_in": "r²SCAN", "starting_structure": "a calculated one from the Open Quantum Materials Database"}, "ground_state": {"method": "r²SCAN", "program": "our DFT code", "energy_above_hull_meV_per_atom": 0, "magnetic_order": "none"}, "notes_on_the_results": {"notes": ["At Pt2, a coarser mesh of k-points changes the gradient by 6%.", "By Löwdin's projections in our DFT code, Pt1's d orbitals hold 8.96 electrons, and dxy + dx²−y² − (dxz + dyz)/2 − dz² is +0.23, with z along the axis of Vzz; Pt2's d orbitals hold 9.01 electrons, and dxy + dx²−y² − (dxz + dyz)/2 − dz² is +0.20, with z along the axis of Vzz. These counts move charge from anions to cations, so they compare only between sites with like neighbours, and to about 0.03 electron. A positive imbalance makes Vzz more positive, but uneven p orbitals, which aren't counted, often outweigh it.", "The gradient at Pd, Pt1 and Pt2 is what is left of large parts that cancel. In our repeats of gradients over 0.3 × 10²¹ V/m² that passed our other checks, our DFT code's and VASP's sizes differed by over a quarter at 3 of 36 sites of Pd.", "At Ca1, Ca2 and Pd, a coarser mesh of k-points may change the gradient by up to a quarter, or by 0.04 × 10²¹ V/m² where it is small.", "We haven't compared a gradient at Pt1 and Pt2 with measurement, so the known error doesn't cover it."]}, "run_times": {"this_property": ["Our DFT code, r²SCAN single point with electric field gradients (12 atoms, 864 k-points): 1.9 min on 4 vCPUs (Intel Xeon).", "Our DFT code, r²SCAN single point with electric field gradients on a coarser k-mesh as a check (12 atoms, 500 k-points): 83 s on 4 vCPUs (Intel Xeon).", "Our DFT code, r²SCAN single point (12 atoms, 500 k-points): 34 s on 4 vCPUs (AMD EPYC).", "Together these used 15 vCPU-minutes."]}}